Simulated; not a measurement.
{"title": "Ga(CH₃)₂* → GaCH₃* + CH₃*, at two bonded surface atoms (Ga–CH₃ and As–Ga(CH₃)₂) on GaAs(110)", "sort": "decomposition of an adsorbed fragment", "process": "epitaxy on GaAs from the vapour, or its doping, pretreatment or contamination", "equation": "Ga(CH₃)₂* → GaCH₃* + CH₃*", "surface": "GaAs(110): unreconstructed, and the face of cleavage rather than the usual one of growth. It is clean but for the reacting site. The site is two bonded surface atoms (Ga and As), of which the first bears CH₃ and the second Ga(CH₃)₂. In the equation, * marks a group on the surface.", "series": [{"series": "decomposition of an adsorbed fragment, as the reaction changes (crystal: GaAs; face: (110); cover of the other sites: none; site: two bonded surface atoms; group's atom: the anion; other atom's group: CH₃)", "what_changes": "the reaction", "here": "Ga(CH₃)₂* → GaCH₃* + CH₃*, at two bonded surface atoms (Ga–CH₃ and As–Ga(CH₃)₂)"}, {"series": "decomposition of an adsorbed fragment, as the crystal changes (reaction: Ga(CH₃)₂* → GaCH₃* + CH₃*; face: (110); cover of the other sites: none; site: two bonded surface atoms; group's atom: the anion; other atom's group: CH₃)", "what_changes": "the crystal", "here": "GaAs, at two bonded surface atoms (Ga–CH₃ and As–Ga(CH₃)₂)"}], "method": {"slab": "The slab has 5 atomic layers, and was built at the bulk's r²SCAN+rVV10 lattice constants. Its lowest layer is held, as is the underside's ending of H. The top's reconstruction and cover were chosen, and weren't tested against others. For this record DFT relaxed all but the 24 held atoms of the slab's 85 (Ga₃₁As₃₀C₃H₂₁), in a periodic cell of 11.98 by 11.30 Å at 90° (1.35 nm²) that is 25 Å high.", "dft": "Plane-wave PAW DFT in our DFT code, with a cutoff of 510 eV (around which the plane waves fade out), a 2×2 mesh of k-points shifted from Γ by 0.5 and 0.5 of a step, Gaussian smearing of 0.02 eV and a dipole correction. Structures were converged on r²SCAN+rVV10's own forces, to 0.03 eV/Å unless a doubt says otherwise, by our optimiser, in which a learned potential only chooses the next point. Each energy is then a single point with a search for lower electronic states, magnetic ones included. The values in HSE06-D3(BJ), rev-vdW-DF2, RPBE and ωB97M-V are such single points on r²SCAN+rVV10's structures, and not those methods' own minima or saddles. RPBE has no dispersion term, so can put a state that dispersion binds, as it does a large adsorbed molecule, far too high.", "search": "Paths were searched with the potential PET-MAD (PET-MAD-S 1.6, learned from r²SCAN without spin), with D3(BJ) added. From 17 choices of reacting atoms it relaxed 101 poses with the bonds half made, tried to climb from 16 of them to saddles, and drove the bonds from 10 other starts, and found 14 paths, repeats included. The choices were of these sorts: the group's CH₃ moves to a surface Ga atom that is bonded to its site, and its Ga atom bonds to a surface Ga atom that is bonded to its site; the group's CH₃ moves to a surface Ga atom that is bonded to its site, and its Ga atom bonds to a surface Ga atom that is three or more bonds from its site; the group's CH₃ moves to a surface Ga atom that is bonded to its site, and its Ga atom bonds to a surface As atom that is two bonds from its site; the group's CH₃ moves to a surface Ga atom that is three or more bonds from its site, and its Ga atom bonds to a surface Ga atom that is bonded to its site; the group's CH₃ moves to a surface Ga atom that is three or more bonds from its site, and its Ga atom bonds to a surface Ga atom that is three or more bonds from its site; the group's CH₃ moves to a surface Ga atom that is three or more bonds from its site, and its Ga atom bonds to a surface As atom that is two bonds from its site; the group's CH₃ moves to a surface As atom that is two bonds from its site, and its Ga atom bonds to a surface Ga atom that is bonded to its site; the group's CH₃ moves to a surface As atom that is two bonds from its site, and its Ga atom bonds to a surface Ga atom that is three or more bonds from its site. 3 of the lowest paths were then tried in DFT. The record gives one that runs downhill from the gas if there is one, and otherwise the lowest, preferring those without side reactions. Each saddle has a negative curvature in DFT, and was followed down on both sides. A lower path, or another reaction altogether, may exist.", "zero_point_terms": "They are harmonic, from the vibrations of 15 atoms at and around the reacting bonds, with all the others held. Each is for r²SCAN+rVV10's own states, and needn't suit a method whose value is between others.", "warnings": "The optimiser's points go through the program's interface for dynamics, which can warn of a trajectory's energy whenever the search jumps to an unrelated structure. A real change of electronic state at a given structure shows against its single point, and is then listed as a doubt."}, "known_errors": ["This sort of step missed our check against measurements. Against a barrier that we estimated from the measured lifetime of SiH₃ on Si(001) and an assumed prefactor, with zero-point terms added and the lowest of our mechanisms, r²SCAN+rVV10 was 0.34 eV too low (36% of its size). On the same structures the error was 0.34 eV (37%) in HSE06-D3(BJ), 0.53 eV (56%) in rev-vdW-DF2, 0.40 eV (43%) in RPBE.", "In 94 random steps of this kind, a second search with two to four times the tries found a path more than 0.1 eV lower, or one with no barrier, in 6, where barriers averaged 1.0 eV. Six slower ones hadn't ended, and neither search can find a mechanism that wasn't among its routes.", "On our structures, mostly of non-metals, VASP's single points repeated 133 of r²SCAN+rVV10's barriers to 0.008 eV on average (1% of their mean size), and 159 reaction energies to 0.012 eV (1%). A finer k-mesh moved such values by under 0.01 eV on average (under 1%), and by 0.17 eV at most.", "Energies are electronic ones, extrapolated to no smearing, with no zero-point, thermal or entropy terms and no spin–orbit coupling. They hold for this slab and coverage, and the slab's size wasn't varied for this case."], "reacting_bonds": {"site_and_mechanism": "the group's CH₃ moves to a surface Ga atom that is bonded to its site, and its Ga atom bonds to a surface As atom that is two bonds from its site", "bonds_to_form": ["C82–Ga4", "Ga77–As1"], "bonds_to_break": ["Ga77–C82"]}, "outcome": "One saddle was found on the path.", "values": [{"quantity": "barrier", "definition": "The energy of the saddle less that of the surface before the step. The path itself starts 0.05 eV above the latter, and no barrier between those two was calculated.", "eV": {"r²SCAN+rVV10": 0.66, "HSE06-D3(BJ)": 0.71, "rev-vdW-DF2": 0.72, "RPBE": 0.61, "ωB97M-V": 0.85}, "agreement": "The slab's 4 methods with dispersion span 0.19 eV, or 29% of r²SCAN+rVV10's value.", "zero_point_term_to_add_eV": {"r²SCAN+rVV10": -0.02}}, {"quantity": "reverse barrier", "definition": "The energy of the saddle less that of the path's end.", "eV": {"r²SCAN+rVV10": 0.4, "HSE06-D3(BJ)": 0.46, "rev-vdW-DF2": 0.49, "RPBE": 0.39, "ωB97M-V": 0.44}, "agreement": "The slab's 4 methods with dispersion span 0.09 eV, or 22% of r²SCAN+rVV10's value.", "zero_point_term_to_add_eV": {"r²SCAN+rVV10": -0.02}}, {"quantity": "reaction energy", "definition": "The energy of the path's end less that of the surface before the step. It's negative where the step releases energy. The product is the minimum in which this path ends, and may not be the lowest.", "eV": {"r²SCAN+rVV10": 0.26, "HSE06-D3(BJ)": 0.25, "rev-vdW-DF2": 0.23, "RPBE": 0.22, "ωB97M-V": 0.41}, "agreement": "The slab's 4 methods with dispersion agree on the sign, and span 0.18 eV, or 69% of r²SCAN+rVV10's value. RPBE, without dispersion, has the same sign as r²SCAN+rVV10.", "zero_point_term_to_add_eV": {"r²SCAN+rVV10": 0.0}}], "rate_constants": {"about": "log₁₀ of rates in s⁻¹ over one saddle at one site, by harmonic transition-state theory. Each takes its method's energies, and r²SCAN+rVV10's quantum vibrations of the atoms that the zero-point terms cover, with those under 50 cm⁻¹ raised to that. The spread is that of the methods with dispersion. It isn't the whole error, since tunnelling, other paths, anharmonic motion and the other atoms' entropy are left out. None is given where a barrier is too low for the theory, or from a molecule that the method binds by under 3kT. They haven't been checked against measurements, and aren't rates of growth or etching.", "tables": [{"of": "From the surface before the step over the saddle.", "rates": [{"celsius": 400, "log10_per_second": {"r²SCAN+rVV10": 7.8, "HSE06-D3(BJ)": 7.5, "rev-vdW-DF2": 7.4, "RPBE": 8.2, "ωB97M-V": 6.4}, "spread_in_decades": 1.4}, {"celsius": 550, "log10_per_second": {"r²SCAN+rVV10": 8.7, "HSE06-D3(BJ)": 8.4, "rev-vdW-DF2": 8.4, "RPBE": 9.1, "ωB97M-V": 7.6}, "spread_in_decades": 1.1}, {"celsius": 700, "log10_per_second": {"r²SCAN+rVV10": 9.4, "HSE06-D3(BJ)": 9.1, "rev-vdW-DF2": 9.0, "RPBE": 9.6, "ωB97M-V": 8.4}, "spread_in_decades": 1.0}]}, {"of": "Backwards from the path's end over the saddle.", "rates": [{"celsius": 400, "log10_per_second": {"r²SCAN+rVV10": 9.7, "HSE06-D3(BJ)": 9.2, "rev-vdW-DF2": 9.0, "RPBE": 9.8, "ωB97M-V": 9.4}, "spread_in_decades": 0.7}, {"celsius": 550, "log10_per_second": {"r²SCAN+rVV10": 10.2, "HSE06-D3(BJ)": 9.9, "rev-vdW-DF2": 9.7, "RPBE": 10.3, "ωB97M-V": 10.0}, "spread_in_decades": 0.5}, {"celsius": 700, "log10_per_second": {"r²SCAN+rVV10": 10.6, "HSE06-D3(BJ)": 10.3, "rev-vdW-DF2": 10.1, "RPBE": 10.6, "ωB97M-V": 10.4}, "spread_in_decades": 0.5}]}]}, "notes": ["A separate search over sites and conformers found no product of this equation alone that lies more than 0.05 eV below this path's."], "states": {"about": "All of these are r²SCAN+rVV10's, unless a key names another method. An atom's number is its place in the cell, and a bonded neighbour is any atom within about 1.3 times the sum of the covalent radii, which at a saddle can be a mere contact. Energies count from the surface before the step, with any arriving gas far away. An imaginary wavenumber is from DFT's curvature along a direction that the optimiser's model gave, so its size is a lower limit. A slab's gap and edges are those of the whole thin slab at its k-points, surface states and underside included, so they aren't the material's own. Those points omit Γ, so they can overstate even the slab's gap, and serve only to compare states. The dipole is the whole cell's, and is positive where its positive end is on top.", "in_order": [{"state": "the surface before the step", "is": "a minimum", "energy_eV": 0.0, "lengths_Å": {"C82–Ga4": 4.43, "Ga77–As1": 4.48, "Ga77–C82": 1.95}, "bonded_neighbours_Å": {"As1": "Ga4 2.38, Ga6 2.42, Ga13 2.49", "Ga4": "As1 2.38, As16 2.41, As2 2.42", "Ga77": "C82 1.95, C78 1.96, As2 2.43", "C82": "H83 1.09, H85 1.09, H84 1.10, Ga77 1.95"}, "bader_charges_e": {"As1": -0.63, "Ga4": 0.69, "Ga77": 1.14, "C82": -0.43}, "gap_eV": {"r²SCAN+rVV10": 1.79, "HSE06-D3(BJ)": 2.19}, "band_edges_from_the_vacuum_eV": {"r²SCAN+rVV10": {"highest_filled": -5.05, "lowest_empty": -3.26}, "HSE06-D3(BJ)": {"highest_filled": -5.25, "lowest_empty": -3.07}}, "dipole_e_Å": 0.19}, {"state": "the path's start", "is": "a minimum", "energy_eV": 0.05, "lengths_Å": {"C82–Ga4": 3.85, "Ga77–As1": 2.83, "Ga77–C82": 1.96}}, {"state": "the saddle", "is": "a saddle", "energy_eV": 0.66, "lengths_Å": {"C82–Ga4": 2.18, "Ga77–As1": 2.58, "Ga77–C82": 2.3}, "angles_deg": {"Ga77–C82–Ga4": 69, "C82–Ga77–As1": 89}, "imaginary_wavenumber_per_cm": 118, "bonded_neighbours_Å": {"As1": "Ga13 2.44, Ga6 2.47, Ga4 2.47, Ga77 2.58", "Ga4": "C82 2.18, As16 2.36, As1 2.47, As2 2.47, Ga77 2.54", "Ga77": "C78 1.95, C82 2.30, As2 2.47, As1 2.58, Ga4 2.54", "C82": "H83 1.09, H84 1.10, H85 1.10, Ga4 2.18, Ga77 2.30"}, "bader_charges_e": {"As1": -0.83, "Ga4": 0.82, "Ga77": 1.07, "C82": -0.54}, "gap_eV": {"r²SCAN+rVV10": 1.72, "HSE06-D3(BJ)": 2.12}, "dipole_e_Å": 0.28}, {"state": "the path's end", "is": "a minimum", "energy_eV": 0.26, "lengths_Å": {"C82–Ga4": 1.97, "Ga77–As1": 2.5, "Ga77–C82": 3.95}, "bonded_neighbours_Å": {"As1": "Ga13 2.45, Ga6 2.48, Ga4 2.48, Ga77 2.50", "Ga4": "C82 1.97, As16 2.39, As2 2.48, As1 2.48", "Ga77": "C78 1.96, As2 2.45, As1 2.50", "C82": "H85 1.09, H83 1.09, H84 1.09, Ga4 1.97"}, "bader_charges_e": {"As1": -0.84, "Ga4": 0.94, "Ga77": 0.95, "C82": -0.39}, "gap_eV": {"r²SCAN+rVV10": 1.66, "HSE06-D3(BJ)": 2.06}, "dipole_e_Å": 0.18}]}, "structures": {"about": "Positions in Å of the reacting groups and the atoms that hold them, with the vacuum along +z. The slab is periodic in its plane, so two bonded atoms may be printed a cell apart. The minima and saddles are r²SCAN+rVV10's.", "the path's start": "As1 0.09 1.25 15.39; As2 3.93 1.30 15.31; Ga4 1.98 2.52 14.63; Ga6 -2.07 2.33 14.91; Ga13 0.02 -0.09 13.30; As16 2.01 4.31 13.11; Ga77 2.27 0.53 17.05; C78 2.06 -1.41 17.24; C82 2.12 1.91 18.43; H83 1.22 1.75 19.03; H84 2.99 1.85 19.08; H85 2.08 2.91 18.00", "the saddle": "As1 0.11 1.25 15.26; As2 3.95 1.29 15.23; Ga4 2.01 2.79 14.93; Ga6 -2.08 2.34 14.94; Ga13 0.02 -0.12 13.24; As16 2.01 4.32 13.13; Ga77 2.12 1.18 16.88; C78 1.92 0.53 18.71; C82 2.05 3.47 17.00; H83 1.07 3.64 17.46; H84 2.81 3.29 17.76; H85 2.37 4.44 16.57", "the path's end": "As1 0.18 1.34 15.20; As2 3.85 1.31 15.26; Ga4 2.03 2.99 15.21; Ga6 -2.11 2.25 14.97; Ga13 0.03 -0.06 13.19; As16 2.02 4.26 13.18; Ga77 2.02 -0.01 16.22; C78 1.89 -1.40 17.59; C82 1.93 3.87 16.97; H83 0.92 4.23 17.15; H84 2.20 3.15 17.75; H85 2.62 4.71 17.03"}, "run_times": ["relaxations with the learned potential PET-MAD and D3(BJ) (85 atoms): 164 s on 8 vCPUs (Intel Xeon).", "search for the step's paths with the learned potential PET-MAD and D3(BJ) (85 atoms): 2,126 s on 16 vCPUs (AMD EPYC).", "r²SCAN+rVV10 relaxation in our DFT code, with the learned potential PET-MAD choosing the steps, 4 runs (85 atoms): 164 to 358 s each on 16 vCPUs (AMD EPYC, Intel Xeon).", "r²SCAN+rVV10 single point in our DFT code, with a search for lower electronic states, 7 runs (85 atoms): 131 to 437 s each on 16 vCPUs (AMD EPYC, Intel Xeon).", "r²SCAN+rVV10 search for saddles and their ends in our DFT code, with the learned potential PET-MAD choosing the steps (85 atoms): 3,231 s on 16 vCPUs (AMD EPYC).", "rev-vdW-DF2 single point in our DFT code, with a search for lower electronic states (85 atoms): 128 s on 16 vCPUs (AMD EPYC).", "RPBE single point in our DFT code, with a search for lower electronic states (85 atoms): 84 s on 16 vCPUs (AMD EPYC).", "HSE06-D3(BJ) single point in our DFT code, with a search for lower electronic states (85 atoms): 25 s on one H100.", "ωB97M-V single point in our DFT code, with a search for lower electronic states (85 atoms): 58 s on one H100.", "rev-vdW-DF2 single points on 2 structures in our DFT code, with a search for lower electronic states (85 atoms): 284 s on 16 vCPUs (Intel Xeon).", "RPBE single points on 2 structures in our DFT code, with a search for lower electronic states (85 atoms): 227 s on 16 vCPUs (AMD EPYC).", "HSE06-D3(BJ) single points on 2 structures in our DFT code, with a search for lower electronic states (85 atoms): 48 s on one H100.", "ωB97M-V single points on 2 structures in our DFT code, with a search for lower electronic states (85 atoms): 122 s on one H100.", "r²SCAN+rVV10 force constants by finite differences in our DFT code, 3 runs (85 atoms): 1,484 to 3,407 s each on 16 vCPUs (AMD EPYC, Intel Xeon).", "search for the lowest product with the learned potential PET-MAD and D3(BJ) (85 atoms): 277 s on 16 vCPUs (AMD EPYC)."]}